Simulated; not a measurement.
{"formula": "Sc3IrGa3Sn2", "space_group": "P-62m", "property": "Bader charges", "method": {"name": "r²SCAN, with Bader's analysis of the density", "program": "our DFT code", "known_error": "In our tests on over 100 crystals, our DFT code's and VASP's mean charges of an element differed by 0.01 e in the median, and by about 0.3 e at most, in perchlorates, where our DFT code's match a calculation with all the electrons."}, "notes": ["A Bader charge is not an oxidation state: in a salt it's usually smaller, and in an alloy it also counts how the atoms share the space.", "Our own script averages the atoms' charges, and gives any maximum of the density on a bond between two like atoms of a non-metal or metalloid to those atoms.", "Electrons between the atoms, as in an electride, count as an atom's unless the density has a maximum there.", "The values leave out spin–orbit coupling."], "structure": {"cell": {"a": 7.01, "c": 4.134}, "sites": [["Sc", "3f", 0.3863, 0, 0], ["Ir", "1a", 0, 0, 0], ["Ga", "3g", 0.772, 0, 0.5], ["Sn", "2d", "1/3", "2/3", 0.5]], "relaxed_in": "r²SCAN", "starting_structure": "a calculated one from the Alexandria database"}, "values": {"mean_charges_e": {"Sc": 1.51, "Ir": -1.8, "Ga": 0.03, "Sn": -1.42}, "mean_basin_volumes_Å3": {"Sc": 12.2, "Ir": 24.9, "Ga": 17.2, "Sn": 31.3}}, "ground_state": {"method": "r²SCAN", "program": "our DFT code", "energy_above_hull_meV_per_atom": 28, "magnetic_order": "none"}, "run_times": {"this_property": ["Our DFT code, r²SCAN single point with Bader charges (9 atoms, 588 k-points): 30 s on 4 vCPUs (AMD EPYC)."]}}